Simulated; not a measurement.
{"formula": "VPt8Zn2", "space_group": "C2/m", "property": "Bader charges", "method": {"name": "r²SCAN, with Bader's analysis of the density", "program": "our DFT code", "known_error": "In our tests on over 100 crystals, our DFT code's and VASP's mean charges of an element differed by 0.01 e in the median, and by about 0.3 e at most, in perchlorates, where our DFT code's match a calculation with all the electrons."}, "notes": ["Sites are numbered by element in the order of the structure's list, and are given only where an element's atoms differ by 0.05 e or more.", "A Bader charge is not an oxidation state: in a salt it's usually smaller, and in an alloy it also counts how the atoms share the space.", "Our own script averages the atoms' charges, and gives any maximum of the density on a bond between two like atoms of a non-metal or metalloid to those atoms.", "Electrons between the atoms, as in an electride, count as an atom's unless the density has a maximum there.", "The values leave out spin–orbit coupling.", "The remaining notes are on the crystal's structure and ground state.", "r²SCAN can give a metal moments that are too large, or that the real one lacks, and can choose the wrong order."], "values": {"mean_charges_e": {"V": 1.44, "Pt": -0.36, "Zn": 0.71}, "charges_of_unlike_sites_e": {"Pt1": -0.38, "Pt2": -0.34, "Pt3": -0.41, "Pt4": -0.3}, "mean_basin_volumes_Å3": {"V": 9.1, "Pt": 16.7, "Zn": 10.2}}, "structure": {"cell": {"a": 13.959, "b": 3.929, "c": 6.19, "beta": 106.66}, "sites": [["V", "2a", 0, 0, 0], ["Pt", "4i", 0.096, 0, 0.4484], ["Pt", "4i", 0.1802, 0, 0.9216], ["Pt", "4i", 0.3635, 0, 0.8162], ["Pt", "4i", 0.4536, 0, 0.2744], ["Zn", "4i", 0.2761, 0, 0.3609]], "relaxed_in": "r²SCAN", "starting_structure": "a calculated one from the Alexandria database"}, "ground_state": {"method": "r²SCAN", "program": "our DFT code", "energy_above_hull_meV_per_atom": 78, "magnetic_order": "antiferromagnetic"}, "run_times": {"this_property": ["Our DFT code, r²SCAN single point with Bader charges (22 atoms, 336 k-points, spin-polarised): 6.5 min on 16 vCPUs (Intel Xeon)."]}}